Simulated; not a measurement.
{"formula": "Cd2ZnTe2Se", "space_group": "Cmc2_1", "property": "doping limits", "method": {"name": "r²SCAN+rVV10 supercells of the charged native defects, at one k-point, corrected for their size, and set against HSE06's band edges", "program": "VASP 6.6.1, with our DFT code for the band edges and the permittivity, and pydefect 0.10.1 for the correction", "known_error": "Where two crystals' limits differed by 0.75 eV or more, the one with the lower value had reached the higher measured carrier density in 26 of 26 p-type pairs, mostly against three oxides, and 36 of 47 n-type ones, and in wide gaps the limits can be too hopeful by 0.7 eV or more."}, "notes": ["The limits are from vacancies of Cd, Zn, Te and Se; interstitial Cd, Zn, Te and Se; the antisites Se on Cd, Se on Zn, Te on Cd, Te on Zn, Cd on Se, Cd on Te, Zn on Se and Zn on Te. Net charges are in brackets, with any spin. With its electrons paired, each is taken at its usual charges, or, if it has none, at growing charges of both signs, up to one that is too great for it, and beyond 4 only as far as its ions' full charges lead. Unpaired electrons are tried where one of those states has a level for them. A listed state needn't be the defect's stable one anywhere in the gap, and at a high charge may include carriers that the host traps beside it. The supercell has 48 atoms, and its images lie 10.4 Å apart. There, at one mean-value k-point, away from Γ, VASP relaxed 92 defect structures with PBEsol, and then, with r²SCAN+rVV10, each defect's best at each charge that it held. A relaxation stops, often at its first step in the second functional, once it is predicted to gain under 4 meV more in the first or 8 meV in the second, and that gain is counted. One that runs out of steps may have up to 50 meV left. The size correction (after Kumagai and Oba) uses a static permittivity of 10.0 to 10.5 by axis.", "A limit is the Fermi level at which the first of these native defects costs nothing, and says nothing of whether a dopant dissolves or is shallow.", "The remaining notes are on the crystal's structure and ground state.", "The gap in r²SCAN+rVV10 is typically 20 to 30% too narrow, by our tests.", "With spin–orbit coupling a gap in r²SCAN+rVV10 is usually too narrow, so it needn't be nearer the real one than the gap without."], "caution": "Some of these results are doubtful; see the notes after them.", "structure": {"cell": {"a": 13.283, "b": 7.594, "c": 7.158}, "sites": [["Cd", "8b", 0.1564, 0.1779, 0], ["Zn", "4a", 0, 0.3558, 0.4768], ["Te", "8b", 0.1562, 0.1794, 0.6063], ["Se", "4a", 0, 0.3562, 0.1321]], "relaxed_in": "r²SCAN+rVV10", "starting_structure": "a calculated one from the Alexandria database"}, "values": {"host_band_gap_eV": 1.75, "p_type_limit_above_valence_band_eV": -0.34, "n_type_limit_below_conduction_band_eV": -0.21, "growth_for_these_limits": "the best for each doping"}, "ground_state": {"method": "r²SCAN+rVV10", "program": "our DFT code", "energy_above_hull_meV_per_atom": 30, "magnetic_order": "none"}, "notes_on_the_results": {"notes": ["Aligned by the mean electrostatic potential, HSE06's valence-band top lies 0.24 eV below r²SCAN+rVV10's, and its conduction-band bottom 0.20 eV above r²SCAN+rVV10's, whose gap is 1.31 eV with the supercell's settings. These values leave out spin–orbit coupling, which narrows the ground state's gap by 0.20 eV. The chemical potentials are bounded by the crystal's competing phases, calculated in our DFT code with r²SCAN+rVV10 at 0 K. Any lower form of its own formula is ignored. These energies put the crystal 30 meV per atom above its competing phases of other formulas, which is within the functional's error, so it is taken as level with them, which narrows the chemical potentials' range or fixes them.", "p-type limit: −0.34 eV, counted from the valence-band top into the gap, and so inside the band. Only with the Fermi level there would interstitial Cd (2+) cost nothing. This is with chemical potentials, counted from the elements at 0 K, of −1.03 eV for Cd, −1.24 eV for Zn, 0.00 eV for Te and −0.42 eV for Se, in equilibrium with elemental Te, solid CdTe from the Materials Project, solid ZnSe from the Materials Project and solid CdSe from the Materials Project.", "In that growth, with the Fermi level at the valence-band top, the formation energies, in the order in which the donors would pin it, are 0.68 eV for interstitial Cd (2+), 0.78 eV for Te on Cd (2+), 0.89 eV for Te on Zn (2+), 1.03 eV for interstitial Zn (2+), 1.22 eV for the Te vacancy (2+), 1.51 eV for the Se vacancy (2+), 1.55 eV for Se on Cd (2+), 3.34 eV for Cd on Se (4+), 1.67 eV for Se on Zn (2+), 0.97 eV for Te on Cd (+, spin 1/2), 0.99 eV for Te on Zn (+, spin 1/2), 3.13 eV for Cd on Se (3+, spin 1/2), 2.33 eV for Cd on Te (2+), 2.36 eV for Cd on Se (2+), 3.03 eV for Zn on Te (2+), 1.54 eV for Se on Cd (+, spin 1/2), 3.16 eV for Zn on Se (2+), 1.68 eV for interstitial Cd (+, spin 1/2), 1.71 eV for Se on Zn (+, spin 1/2), 1.93 eV for interstitial Zn (+, spin 1/2), 2.43 eV for the Se vacancy (+, spin 1/2), 3.07 eV for the Te vacancy (+, spin 1/2), 3.23 eV for Cd on Se (+, spin 1/2), 3.33 eV for Cd on Te (+, spin 1/2), 3.78 eV for Zn on Se (+, spin 1/2) and 3.88 eV for Zn on Te (+, spin 1/2). Where a defect costs more at a greater charge, by these energies it never takes that charge with the Fermi level in the gap. Interstitial Cd (2+) has 1 Se at 2.85 Å, 4 Te at 2.94 to 3.16 Å, 1 Zn at 2.95 Å and 4 Cd at 3.08 to 3.43 Å.", "n-type limit: −0.21 eV, counted from the conduction-band bottom into the gap, and so inside the band. Only with the Fermi level there would the Cd vacancy (2−) and the Zn vacancy (2−) cost nothing. By HSE06's edges that is too near the edge to tell whether n-type doping is hindered. This is with chemical potentials, counted from the elements at 0 K, of 0.00 eV for Cd, −0.02 eV for Zn, −1.03 eV for Te and −1.63 eV for Se, in equilibrium with elemental Cd, solid CdTe from the Materials Project and solid ZnSe from the Materials Project.", "In that growth, with the Fermi level at the conduction-band bottom, the formation energies, in the order in which the acceptors would pin it, are 0.43 eV for the Cd vacancy (2−), 0.43 eV for the Zn vacancy (2−), 1.35 eV for the Se vacancy (2−), 1.69 eV for the Te vacancy (2−), 2.64 eV for the Se vacancy (3−, spin 1/2), 2.74 eV for the Te vacancy (3−, spin 1/2), 2.12 eV for Zn on Se (2−), 4.31 eV for Zn on Te (4−), 4.46 eV for Zn on Se (4−), 3.35 eV for Zn on Te (3−, spin 1/2), 2.26 eV for Cd on Se (2−), 3.43 eV for Cd on Se (3−, spin 1/2), 4.57 eV for Cd on Se (4−), 3.47 eV for Zn on Se (3−, spin 1/2), 2.38 eV for Zn on Te (2−), 2.55 eV for Cd on Te (2−), 3.93 eV for Cd on Te (3−, spin 1/2), 5.42 eV for Cd on Te (4−), 1.47 eV for the Se vacancy (−, spin 1/2), 3.00 eV for interstitial Se (2−), 1.75 eV for the Zn vacancy (−, spin 1/2), 1.79 eV for the Cd vacancy (−, spin 1/2), 1.84 eV for Zn on Se (−, spin 1/2), 1.85 eV for Cd on Se (−, spin 1/2), 3.75 eV for interstitial Te (2−), 1.90 eV for the Te vacancy (−, spin 1/2), 2.23 eV for Cd on Te (−, spin 1/2), 2.27 eV for Zn on Te (−, spin 1/2), 3.42 eV for interstitial Te (−, spin 1/2) and 3.44 eV for interstitial Se (−, spin 1/2). Where a defect costs more at a greater charge, by these energies it never takes that charge with the Fermi level in the gap. Around the Cd vacancy (2−), its nearest Se (at first 2.65 Å away) moves about 0.15 Å inwards, and its 3 nearest Te (at first 2.82 Å away) move about 0.3 Å inwards.", "Se on Cd (4+), Se on Cd (3+), Se on Zn (4+), Se on Zn (3+), Te on Cd (4+), Te on Cd (3+), Te on Zn (4+), Te on Zn (3+), Cd on Te (4+), Cd on Te (3+), Zn on Se (4+), Zn on Se (3+), Zn on Te (4+) and Zn on Te (3+) are left out, since each doesn't hold that charge here, and takes electrons from the valence band or from distant atoms. Whether a defect holds a charge was tested only in PBEsol or r²SCAN, so a state that is left out might be held with the Fermi level between r²SCAN's band edge and HSE06's. The p-type limit lies beyond r²SCAN's own band edge, so such a state could pin the Fermi level sooner. A hole or an electron in a wide orbital that is made of a band's own states is taken to move with that band's edge from r²SCAN to HSE06. The formation energies above include that change, which is 0.20 eV for the Se vacancy (3−, spin 1/2), 0.24 eV for the Cd vacancy (−, spin 1/2), 0.24 eV for the Zn vacancy (−, spin 1/2), 0.40 eV for Cd on Te (4−), 0.20 eV for Cd on Te (3−, spin 1/2) and 0.20 eV for Zn on Se (3−, spin 1/2)."]}, "run_times": {"this_property": ["Our DFT code, r²SCAN single point, 2 runs (12 atoms): 11 s (36 k-points) and 20 s (120 k-points) on 4 vCPUs (AMD EPYC 9R45).", "Our DFT code, r²SCAN single point with band energies, 3 runs (12 atoms): from 31 s (64 k-points, bands at 4 k-points) to 43 s (36 k-points, bands at 51 k-points) on 4 vCPUs (Intel Xeon), summing to 1.9 min.", "Our DFT code, HSE06 single point (12 atoms, 48 k-points): 3.2 min on 16 vCPUs (AMD EPYC).", "Our DFT code, r²SCAN DFPT Γ-point phonons, permittivity and Born charges with their ground state (12 atoms, 72 k-points, 6×6×6 k-mesh for the density and further k-points of its own for the field's response): 3.8 min on 16 vCPUs (Intel Xeon).", "pydefect, finite-size charge corrections, 148 runs: 2 to 4 s each on 4 vCPUs, summing to 5.4 min.", "Its runs, timed or not, include those on the perfect crystal, and any on an element, but not those behind its hull of competing phases."]}}